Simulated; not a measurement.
{"formula": "Rb3TiBr6", "space_group": "P2_1/c", "property": "electric field gradients and quadrupole couplings", "method": {"name": "r²SCAN+U+rVV10 (U = 1.4 eV on Ti)", "program": "dft", "known_error": "In our tests on 74 crystals, none a known magnet or with a U, 83 quadrupole couplings lay typically 10% from the measured ones, but small ones can be far off, and in four salts with nearly degenerate d orbitals Fe's Mössbauer splittings were mostly 1.6 to 3 times too large."}, "notes": ["The gradients are for atoms at rest. Vzz is the tensor's principal value of largest size. A coupling is the size of eQVzz/h, for the isotope's tabulated quadrupole moment Q (Stone, IAEA, INDC(NDS)-0833, 2021). A site's number counts its element's sites in the structure's order.", "The gradients are those of the magnetic state, whose order, uneven filling of the orbitals or slight distortion can give a site a gradient or an asymmetry that the structure's symmetry forbids. Where it makes a site's atoms differ, the largest is given. An NQR line leaves out the hyperfine field of that order, which would split it.", "The remaining notes are on the crystal's structure and ground state.", "In our tests on five chlorides and bromides, the gap in r²SCAN with a U was up to 1.5 eV too narrow.", "r²SCAN+U+rVV10 can choose the wrong magnetic order, or give one to a crystal that really has none.", "A U can give moments to a compound with one d electron that really has none, as it does the metal SrVO₃, and VO₂, whose ions really pair."], "caution": "The crystal's structure or ground state is in some doubt; see the notes after the results.", "structure": {"cell": {"a": 7.567, "b": 8.364, "c": 13.5, "beta": 123.89}, "sites": [["Rb", "2a", 0, 0, 0], ["Rb", "4e", 0.2937, 0.0875, 0.7573], ["Ti", "2d", 0.5, 0, 0.5], ["Br", "4e", 0.175, 0.0297, 0.2821], ["Br", "4e", 0.2593, 0.6575, 0.0476], ["Br", "4e", 0.4037, 0.227, 0.0564]], "relaxed_in": "r²SCAN+U+rVV10 (U = 1.4 eV on Ti)", "starting_structure": "a calculated one from the Alexandria database"}, "values": {"sites": {"Rb1": {"Vzz_1e21_V_per_m2": 1.32, "asymmetry": 0.52, "isotope": "87Rb", "quadrupole_coupling_size_MHz": 4.27, "highest_NQR_line_MHz": 2.23}, "Rb2": {"Vzz_1e21_V_per_m2": -2.18, "asymmetry": 0.54, "isotope": "87Rb", "quadrupole_coupling_size_MHz": 7.04, "highest_NQR_line_MHz": 3.69}, "Ti": {"Vzz_1e21_V_per_m2": 8.43, "asymmetry": 0.16, "isotope": "49Ti", "quadrupole_coupling_size_MHz": 50.4, "highest_NQR_line_MHz": 10.8}, "Br1": {"Vzz_1e21_V_per_m2": 16.9, "asymmetry": 0.24, "Vzz_axis": "towards a neighbouring Ti", "isotope": "79Br", "quadrupole_coupling_size_MHz": 126, "highest_NQR_line_MHz": 63.8}, "Br2": {"Vzz_1e21_V_per_m2": 16.5, "asymmetry": 0.22, "Vzz_axis": "towards a neighbouring Ti", "isotope": "79Br", "quadrupole_coupling_size_MHz": 123, "highest_NQR_line_MHz": 62.0}, "Br3": {"Vzz_1e21_V_per_m2": 16.9, "asymmetry": 0.06, "Vzz_axis": "towards a neighbouring Ti", "isotope": "79Br", "quadrupole_coupling_size_MHz": 126, "highest_NQR_line_MHz": 62.9}}}, "ground_state": {"method": "r²SCAN+U+rVV10", "program": "dft", "energy_above_hull_meV_per_atom": 18, "magnetic_order": "ferromagnetic", "kind_of_order_is_decided_in_this_method": false}, "notes_on_the_results": {"notes": ["By Löwdin's projections, Br1's p orbital along the axis of Vzz holds 1.76 electrons, and the two across it 1.92 each on average; Br2's p orbital along the axis of Vzz holds 1.76 electrons, and the two across it 1.92 each on average; Br3's p orbital along the axis of Vzz holds 1.77 electrons, and the two across it 1.93 each on average. These counts move charge from anions to cations, so they compare only between sites with like neighbours, and to about 0.03 electron. In our tests an imbalance of under 0.2 electron followed the gradient poorly.", "The remaining notes are on the crystal's structure and ground state.", "The magnetic order is undecided, since the lowest states are too close to rank with confidence. The spins lie 7.6 Å or more apart and hardly couple, so they would be paramagnetic at all but the lowest temperatures.", "The electrons with a U may settle in several states, and this is the lowest that a search found in this cell."]}, "run_times": {"this_property": ["r²SCAN+U+rVV10 single point with electric field gradients (20 atoms, 72 k-points, spin-polarised): 53 s on 16 vCPUs (AMD EPYC).", "r²SCAN+U+rVV10 single point (20 atoms, 72 k-points, spin-polarised): 58 s on 16 vCPUs (AMD EPYC).", "Together these used 30 vCPU-minutes."]}}